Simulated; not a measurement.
{"formula": "RbBa(NH2)3", "space_group": "C2/c", "property": "spin–orbit splittings at the band edges", "method": {"name": "r²SCAN with spin–orbit coupling", "program": "dft", "known_error": "In our tests on 11 semiconductors with no atom heavier than tellurium, r²SCAN's split-off energies were typically 5% under the measured ones (in Carrier and Wei, arXiv:cond-mat/0403409), while its gaps are usually too narrow, and its spin splittings have had only one test against measurement (Sakano et al., arXiv:1205.3005)."}, "notes": ["The bands, and so the gap, were made self-consistent with spin–orbit coupling, with no atom moved.", "The crystal has an inversion, which with time reversal keeps every level twofold, so no band's spins are split.", "Coordinates of k are in the reciprocal axes of the conventional cell.", "The remaining notes are on the crystal's structure and ground state.", "The gap in r²SCAN is typically 20 to 30% too narrow, by our tests."], "structure": {"cell": {"a": 6.7, "b": 12.8, "c": 7.596, "beta": 112.42}, "sites": [["Rb", "4e", 0, 0.2864, 0.25], ["Ba", "4a", 0, 0, 0], ["N", "4e", 0, 0.8393, 0.25], ["N", "8f", 0.2157, 0.4064, 0.6408], ["H", "8f", 0.0828, 0.2113, 0.8574], ["H", "8f", 0.1088, 0.4673, 0.6136], ["H", "8f", 0.1327, 0.349, 0.6776]], "relaxed_in": "r²SCAN", "starting_structure": "a guess, made by putting other elements into another crystal's structure, and relaxing or resizing it with learned potentials"}, "values": {"r²SCAN_gap_without_the_coupling_eV": 2.62, "r²SCAN_gap_with_the_coupling_eV": 2.62, "valence_top_at": "zone-boundary point k = (0, 1, 0)", "conduction_bottom_at": "Γ", "valence_spin_splitting_meV": 0, "valence_spin_splitting_coefficient_α_eV_Å": 0, "conduction_spin_splitting_meV": 0, "conduction_spin_splitting_coefficient_α_eV_Å": 0}, "ground_state": {"method": "r²SCAN", "program": "dft", "energy_above_hull_meV_per_atom": 2, "magnetic_order": "none"}, "notes_on_the_results": {"notes": ["Without the coupling, neither edge is a threefold level that lies clear of the other bands, so no split-off energy is given."]}, "run_times": {"this_property": ["r²SCAN+SOC single point with band energies (22 atoms, 36 k-points, with a search for the band edges over many further k-points): 28 s on 16 vCPUs (Intel Xeon)."]}}